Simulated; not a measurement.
{"formula": "Ca2Ag3Au", "space_group": "Cm", "property": "optical response and colour of a metal", "method": {"name": "r²SCAN", "program": "dft", "known_error": "In our tests on 21 metals, its reflectance near 633 nm missed the measured one by 4 percentage points in the median, but by 19 to 28 in copper, TiN and AuAl₂, and in an earlier test by 38 in VN."}, "notes": ["The spectrum is that of independent particles, without local fields or spin–orbit coupling. The free electrons' damping isn't calculated, but taken as 0.1 eV. The transitions between bands are smeared by 0.1 eV, and their lifetimes, which would smooth peaks and dips, are left out.", "A reflectance is a flat surface's at normal incidence, and the colour is that of its mirror reflection in daylight. They and ε are means over polarisations. The film is free-standing and has that mean ε, and the sunlight is AM1.5G. The sphere is far smaller than the wavelength, and a value for a range is a mean over photon energy.", "r²SCAN puts the filled d bands of Ag too high, so any transitions from them begin too low, in a true metal by some tenths of an eV.", "The lowest plasmon is taken as the first energy at which ε₁ rises through zero with an ε₂ under 2, or under 5 if that zero is sharp. The strongest peak of energy loss can lie far higher. Over 8 eV ε₁ often grazes zero, so the plasmon can be many eV wide, and another zero could have counted. Its energy hasn't been tested against measurement."], "structure": {"cell": {"a": 10.769, "b": 4.649, "c": 7.194, "beta": 130.66}, "sites": [["Ca", "2a", 0, 0, 0], ["Ca", "2a", 0.0924, 0, 0.596], ["Ag", "2a", 0.3808, 0, 0.5847], ["Ag", "2a", 0.385, 0, 0.1902], ["Ag", "2a", 0.7072, 0, 0.3999], ["Au", "2a", 0.7056, 0, 0.9933]], "relaxed_in": "r²SCAN", "starting_structure": "a calculated one from the Open Quantum Materials Database"}, "values": {"unscreened_plasma_energy_of_free_electrons_eV": 5.01, "least_unscreened_plasma_energy_over_polarisations_eV": 4.46, "polarisation_of_plasmon_and_onset": "in the direction in which the crystal conducts best", "lowest_plasmon_eV": 8.49, "interband_onset_eV": null, "reflectance_percent": {"450 nm": 66, "550 nm": 73, "633 nm": 68, "650 nm": 66}, "permittivity_at_633_nm": {"ε1": -12, "ε2": 18}, "interband_ε2": {"0.5 eV": 68, "0.75 eV": 32, "1 eV": 16, "1.25 eV": 16, "1.5 eV": 16, "2 eV": 16, "3 eV": 3.9, "5 eV": 4.4}, "plasmonic_quality_−ε1/ε2_at_633_nm": 0.69, "colour_CIELAB": {"L*": 88, "a*": -3, "b*": 5, "C*": 6}, "sunlight_absorbed_by_an_opaque_piece_percent": 31, "daylight_through_a_10_nm_film_percent": 34, "width_of_hyperbolic_range_eV": 0.0, "absorption_of_a_small_sphere_in_water_um2_per_um3": {"400 to 700 nm": 32, "700 to 1350 nm": 6.9}, "mean_interband_ε2_from_800_to_2500_nm": 26}, "ground_state": {"method": "r²SCAN", "program": "dft", "energy_above_hull_meV_per_atom": 21, "magnetic_order": "none"}, "notes_on_the_results": {"notes": ["The free electrons' plasma energy is 5.01 eV (5.7 along b, 4.8 at 58° from c and 4.5 at 17° from a). The plasmon is given for light polarised in the direction in which the crystal conducts best. That polarisation's ε₁ first rises through zero at 3.73 eV, but with an ε₂ of 2.9 that is too damped to count as a plasmon. With such a loss a zero counts only if its width is under a fifth of its energy, and this one's width is 1.23 eV. The lowest zero that is sharp, or has little loss, is the plasmon at 8.49 eV.", "Up to 8 eV, the mean ε₂ of the transitions between bands has local peaks of 20 at 1.8 eV and 4.8 at 4.6 eV. For light polarised in the direction in which the crystal conducts best, the ε₂ of the transitions between bands is already over 1 at 0.3 eV, the lowest energy that is looked at, so no onset is given. A clear window, in which it stays under 1 just above the plasmon, is looked for only where the plasmon lies under 5 eV.", "At 633 nm, by axis, ε is −20 + 16i nearly perpendicular to the bc plane, −16 + 16i along b and −0.65 + 20i at 6° from c. Depending on the polarisation, the reflectance runs from 54 to 77%, a contrast of 23 points.", "Between 0.5 and 5 eV, a small sphere of it in water absorbs with its most prominent peak at 3.28 eV, where its cross-section for each volume is 112 μm² per μm³ and ε is −3.0 + 2.2i for the polarisation that absorbs most. The sphere's plasmon needs ε₁ near −3.5 and a small ε₂.", "From 4.60 eV to 5.74 eV, ε₁ is negative for one polarisation and positive for another, and that is the widest of several such stretches. But to count as hyperbolic it has to be larger in size than ε₂ in both, and no such range is 0.05 eV wide. Within that stretch it comes nearest at 5.04 eV, where ε is −1.1 + 4.2i nearly perpendicular to the bc plane and 0.94 + 3.7i at 8° from c."]}, "run_times": {"this_property": ["r²SCAN single point with independent-particle optics (6 atoms, 480 k-points, 240-point k-mesh for the optics, 98 bands, k·p interpolation between the k-points): 1.9 min on 4 vCPUs (AMD EPYC)."]}}